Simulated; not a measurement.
{"formula": "BP", "space_group": "F-43m", "property": "point defect", "of": {"defect": "P on B's site"}, "method": {"name": "HSE06 supercell at one k-point, with the atoms relaxed from where r²SCAN left them after a search in PBEsol, and corrected for its size, with r²SCAN's changes of energy in a larger supercell of 128 atoms", "program": "VASP 6.6.1, with our DFT code for the band gap and the permittivities, our DFT code for the step to the valence-band top, and pydefect 0.10.1 for the correction", "known_error": "This sort of defect wasn't checked systematically, but donors' levels deeper than 0.1 eV were 0.3 eV from measured ones on average, and anion vacancies' 0.5 eV; those tests had no larger supercell and no relaxation in the hybrid. Any check of this hybrid's levels against measurement, here or in the notes, used r²SCAN's step from the supercell's highest filled level to the valence-band top. None was repeated with the hybrid's own step, which is used here. That step is calculated in our DFT code, and is taken to be the same in VASP."}, "notes": ["Charges from +2 to 0 were calculated, in a supercell of 54 atoms whose images lie 9.6 Å apart. There, at one mean-value k-point, away from Γ, VASP relaxed eight defect structures with PBEsol, and then, with r²SCAN, the best at each charge that the defect held. A relaxation stops, often at its first step in the second functional, once it is predicted to gain under 4 meV more in the first or 8 meV in the second, and that gain is counted. One that runs out of steps may have up to 50 meV left. The size correction (after Kumagai and Oba) uses a static permittivity of 8.8.", "Only the nearest neighbours are listed, so longer bonds may be left out.", "The remaining notes are on the crystal's structure and ground state.", "The gap in r²SCAN is typically 20 to 30% too narrow, by our tests."], "caution": "Some of these results are doubtful; see the notes after them.", "structure": {"cell": {"a": 4.537}, "sites": [["B", "4a", 0, 0, 0], ["P", "4c", 0.25, 0.25, 0.25]], "relaxed_in": "r²SCAN", "starting_structure": "a measured one from the Crystallography Open Database"}, "values": {"host_band_gap_eV": 1.96, "stable_charges": [2, 1, 0], "further_charges_may_be_stable": true, "transition_levels": [{"charges": "+2/+1", "above_valence_band_eV": 1.11, "below_conduction_band_eV": 0.85}, {"charges": "+1/0", "above_valence_band_eV": null, "below_conduction_band_eV": null}], "capture_of_a_carrier": {"charge_before": 1, "captures": "hole", "zero_phonon_line_eV": 1.11, "relaxation_energy_eV": 0.17, "mean_phonon_energy_meV": 58, "huang_rhys_factor": null, "classical_barrier_to_nonradiative_capture_eV": null, "emission_peak_if_radiative_eV": 0.93, "emission_width_at_300_K_eV": 0.26}}, "ground_state": {"method": "r²SCAN", "program": "our DFT code", "energy_above_hull_meV_per_atom": 0, "magnetic_order": "none"}, "notes_on_the_results": {"notes": ["VASP then relaxed the perfect cell and three of the defect's structures in HSE06, on the same lattice. The perfect cell's atoms hardly moved. The valence-band top is the perfect cell's highest level, moved by HSE06's own step from its k-point to the true top, and the gap of 2.0 eV is HSE06's by our DFT code. The step from the perfect cell's highest filled level to the valence-band top is 0.38 eV, by two HSE06 runs in our DFT code on r²SCAN's structures: the perfect supercell at its one k-point, and the crystal's own cell on a k-mesh. Having only one k-point shifts that level, usually downwards through the exact exchange, and counting the step from it cancels that error.", "A carrier that is widely spread in r²SCAN isn't shown to be localised in the hybrid. In so small a cell its exchange with itself and the size correction then make its level too deep, so that isn't settled.", "With r²SCAN, VASP also relaxed the states that are stable or nearly so in a larger supercell, of 128 atoms whose images lie 12.8 Å apart, and corrected them likewise. That changed their energies by 0.00 eV at +2, +0.05 eV at +1 and −0.02 eV at 0. HSE06 wasn't run in that cell, and its energies at those charges are given the same changes.", "As the Fermi level rises through the gap, the defect's charge goes from +2 to +1, then 0. (+2/+1) lies 1.11 eV above the valence-band top and 0.85 eV below the conduction-band bottom. (+1/0) isn't settled, and came out 1.57 eV above the valence-band top and 0.39 eV below the conduction-band bottom. No negative state was found to be stable in the gap.", "Counting from the valence-band top, the study from r²SCAN's energies, in the same gap, has (+2/+1) at 1.10 eV; (+1/0) at 1.88 eV.", "At a charge of +2, it has 4 P at 2.15 Å, where B had 4 P at 1.96 Å. At a charge of +1, with one unpaired electron and 70% of the atoms' spin on three P, it has 4 P at 2.16 Å, where B had 4 P at 1.96 Å. At a charge of 0, it has 4 P at 2.18 Å, where B had 4 P at 1.96 Å.", "The defect's own relaxation in HSE06 gained 0.01 eV at +2, 0.01 eV at +1 and 0.01 eV at 0.", "At a charge of +1 the defect can capture a hole from the valence-band top, which frees 1.11 eV. The atoms then move, by 1.0 amu^½ Å in mass-weighted distance, and give 0.17 eV to phonons, so the emission peaks at 0.93 eV. By the forces that set off that motion, the phonons' mean energy is 58 meV. That makes the band 0.24 eV wide at half its height in the cold, and 0.26 eV at 300 K. The classical barrier to capture and the Huang–Rhys factor are too sensitive to the small forces that were left on the initial structure to be given. Any error in HSE06's gap passes into these energies. Stiff modes rule the phonons' mean energy, so a Huang–Rhys factor made from it would be a lower bound. In our one test, HSE06 put the emission of C in GaN 0.6 eV too low.", "No run was made at a negative charge, since the search stops where PBEsol shows no level of the defect's own for more electrons, so such a state isn't ruled out."]}, "run_times": {"this_property": ["Our DFT code, r²SCAN single point (2 atoms, 7×7×7 k-mesh): 2 s on 4 vCPUs (AMD EPYC).", "Our DFT code, HSE06 single point with band energies (2 atoms, 9×9×9 k-mesh, bands at 3 k-points): 10 s on 16 vCPUs (AMD EPYC).", "Our DFT code, r²SCAN single point with band energies (2 atoms, 9×9×9 k-mesh, bands at 4 k-points): 2 s on 4 vCPUs (AMD EPYC).", "Our DFT code, r²SCAN DFPT Γ-point phonons, permittivity and Born charges with their ground state (2 atoms, 7×7×7 k-mesh, 7×7×7 k-mesh for the density and further k-points of its own for the field's response): 4 s on 4 vCPUs (AMD EPYC).", "pydefect, finite-size charge corrections, 11 runs: 2 to 3 s each on 4 vCPUs, summing to 23 s.", "Our DFT code, HSE06 single point of the perfect supercell for the step to the valence-band top (54 atoms, 1 k-point): 50 s on 16 vCPUs (Intel Xeon).", "Our DFT code, HSE06 single point with band edges for the step to the valence-band top (2 atoms, 1,100 k-points): 40 s on 16 vCPUs (Intel Xeon).", "Its runs, timed or not, include those on the perfect crystal, and the semilocal search for the defect's structures."]}}